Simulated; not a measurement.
{"formula": "CdZnSe2", "space_group": "P-4m2", "property": "point defect", "of": {"defect": "Zn on Cd's site"}, "method": {"name": "r²SCAN+rVV10 supercell at one k-point, searched from several starting structures in PBEsol, corrected for its size, and set against HSE06's band edges", "program": "VASP 6.6.1, with our DFT code for the band edges and the permittivity, and pydefect 0.10.1 for the correction", "known_error": "This sort of defect wasn't checked systematically, but donors' levels deeper than 0.1 eV were 0.4 eV from measured ones on average, and anion vacancies' 0.6 eV; formation energies were 0.5 eV off for Schottky and Frenkel pairs, nearly all in halides, and a like calculation of neutral oxygen vacancies was 0.8 eV off."}, "notes": ["Charges from +2 to −2 were calculated, in a supercell of 48 atoms whose images lie 11.0 Å apart. There, at one mean-value k-point, away from Γ, VASP relaxed 14 defect structures with PBEsol, and then, with r²SCAN+rVV10, the best at each charge that the defect held. A relaxation stops, often at its first step in the second functional, once it is predicted to gain under 4 meV more in the first or 8 meV in the second, and that gain is counted. One that runs out of steps may have up to 50 meV left. The size correction (after Kumagai and Oba) uses a static permittivity of 9.6 to 9.8 by axis.", "An electron that might trap itself beside it wasn't sought. Only the nearest neighbours are listed, so longer bonds may be left out.", "The remaining notes are on the crystal's structure and ground state.", "The gap in r²SCAN+rVV10 is typically 20 to 30% too narrow, by our tests."], "caution": "Some of these results are doubtful; see the notes after them.", "structure": {"cell": {"a": 4.125, "c": 5.939}, "sites": [["Cd", "1a", 0, 0, 0], ["Zn", "1c", 0.5, 0.5, 0.5], ["Se", "2g", 0, 0.5, 0.2739]], "relaxed_in": "r²SCAN+rVV10", "starting_structure": "a calculated one from the Materials Project"}, "values": {"host_band_gap_eV": 1.84, "stable_charges": [0], "transition_levels": [], "formation_energy_with_fermi_level_at_valence_band_top_eV": {"0": 0.0}, "formation_energy_with_fermi_level_in_mid_gap_eV": 0.0, "growth_for_these_energies": {"favours_the_defect": "most", "chemical_potentials_from_elements_at_0_K_eV": {"Zn": -0.2, "Cd": 0.0}, "in_equilibrium_with": ["the phases into which the crystal would decompose, in its place", "solid ZnSe from the Materials Project"]}}, "ground_state": {"method": "r²SCAN+rVV10", "program": "our DFT code", "energy_above_hull_meV_per_atom": 14, "magnetic_order": "none"}, "notes_on_the_results": {"notes": ["Aligned by the mean electrostatic potential, HSE06's valence-band top lies 0.29 eV below r²SCAN+rVV10's, and its conduction-band bottom 0.26 eV above r²SCAN+rVV10's, whose gap is 1.29 eV with the supercell's settings. Unless it is said below, a deep level stays put while those edges move, so its depth changes by that edge's shift.", "The defect is neutral at every Fermi level, with no level in the gap.", "At a charge of 0, it has 4 Se at 2.47 Å, where Cd had 4 Se at 2.63 Å.", "These energies put the crystal 14 meV per atom above its competing phases of other formulas, which is within the functional's error, so it is taken as level with them, which narrows the chemical potentials' range or fixes them.", "With the Fermi level at the valence-band top, the formation energy is 1.25 eV at a charge of +2. By these runs that charge is never stable, and in a larger cell the defect may not keep it.", "The remaining notes are on the crystal's structure and ground state.", "Another structure of this formula, one built by analogy in space group I-42d, lies 10 meV per atom below the crystal."]}, "run_times": {"this_property": ["Our DFT code, r²SCAN single point, 2 runs (4 atoms): 8 s (96 k-points) and 8 s (392 k-points) on 4 vCPUs (AMD EPYC).", "Our DFT code, r²SCAN single point with band energies, 3 runs (4 atoms): from 6 s (96 k-points, bands at 3 k-points) to 13 s (245 k-points, bands at 4 k-points) on 4 vCPUs, summing to 28 s.", "Our DFT code, HSE06 single point (4 atoms, 245 k-points): 20 s on 16 vCPUs (AMD EPYC).", "Our DFT code, r²SCAN DFPT Γ-point phonons, permittivity and Born charges with their ground state (4 atoms, 216 k-points, 1,000-point k-mesh for the density and further k-points of its own for the field's response): 3.3 min on 4 vCPUs (Intel Xeon).", "pydefect, finite-size charge corrections, 14 runs: 2 to 3 s each on 4 vCPUs (AMD EPYC), summing to 35 s.", "Its runs, timed or not, include those on the perfect crystal, and any on an element, but not those behind its hull of competing phases."]}}